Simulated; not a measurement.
{"formula": "BaCu2Se2", "space_group": "Pnma", "property": "point defect", "of": {"defect": "As on Se's site", "site": ["Se", "4c", 0.4788, 0.25, 0.8309]}, "method": {"name": "HSE06 supercell at one k-point, with the atoms held where r²SCAN left them after a search in PBEsol, and corrected for its size", "program": "VASP 6.6.1, with our DFT code for the band gap and the permittivities, and pydefect 0.10.1 for the correction"}, "notes": ["Only the nearest neighbours are listed, so longer bonds may be left out.", "The remaining notes are on the crystal's structure and ground state.", "r²SCAN puts Cu's and Ag's filled d levels too high, so such a compound's gap is typically 0.6 to 1.1 eV too narrow, and can close."], "caution": "Some of these results are doubtful; see the notes after them.", "values": {"host_band_gap_eV": 1.69, "stable_charges": [0, -1], "transition_levels": [{"charges": "0/-1", "above_valence_band_eV": null, "below_conduction_band_eV": null}]}, "structure": {"cell": {"a": 9.576, "b": 4.198, "c": 10.783}, "sites": [["Ba", "4c", 0.2414, 0.25, 0.1772], ["Cu", "4c", 0.0555, 0.25, 0.8885], ["Cu", "4c", 0.0783, 0.25, 0.4572], ["Se", "4c", 0.341, 0.25, 0.4608], ["Se", "4c", 0.4788, 0.25, 0.8309]], "relaxed_in": "r²SCAN", "starting_structure": "a measured one from the Crystallography Open Database"}, "ground_state": {"method": "r²SCAN", "program": "our DFT code", "energy_above_hull_meV_per_atom": 1, "magnetic_order": "none"}, "notes_on_the_results": {"notes": ["Charges from +3 to −1 were calculated, in a supercell of 60 atoms whose images lie 9.6 Å apart. There, at one mean-value k-point, away from Γ, VASP relaxed 15 defect structures with PBEsol, and then, with r²SCAN, the best at each charge that the defect held. A relaxation stops, often at its first step in the second functional, once it is predicted to gain under 4 meV more in the first or 8 meV in the second, and that gain is counted. One that runs out of steps may have up to 50 meV left. The size correction (after Kumagai and Oba) uses a static permittivity of 15.8 to 17.5 by axis. Of two sites it is on the one that is lowest at a charge of −1, by 0.19 eV in PBEsol. Its other charges were started only there, and on another site its levels may differ.", "VASP then ran HSE06 on three of the defect's structures and on the perfect cell, with the atoms held. Those are the states that were stable in r²SCAN or might become so, and the hybrid hasn't tested any other charge. The valence-band top is the perfect cell's highest level, moved by r²SCAN's step from its k-point to the true top, and the gap of 1.7 eV is HSE06's by our DFT code.", "A carrier that is widely spread in r²SCAN isn't shown to be localised in the hybrid. In so small a cell its exchange with itself and the size correction then make its level too deep, so that isn't settled. In our tests such acceptors came out 0.15 to 0.35 eV deeper than measured.", "As the Fermi level rises through the gap, the defect's charge goes from 0 to −1. (0/−1) isn't settled, and came out 0.27 eV above the valence-band top and 1.42 eV below the conduction-band bottom. No positive state was found to be stable in the gap (though the crossing (+1/0) lies only 0.10 eV inside the valence band).", "Counting from the valence-band top, the study from r²SCAN's energies, in the same gap, has (0/−1) not settled.", "At a charge of −1, it has 4 Cu at 2.40 to 2.45 Å and 4 Ba at 3.31 to 3.40 Å, where Se had 4 Cu at 2.48 to 2.56 Å and 4 Ba at 3.41 Å. At a charge of 0, with one unpaired electron, it has 4 Cu at 2.39 to 2.43 Å and 4 Ba at 3.40 to 3.42 Å, where Se had 4 Cu at 2.48 to 2.56 Å and 4 Ba at 3.41 Å.", "At a charge of 0 the structure wasn't relaxed in the hybrid, and may spread the hole too far in so polar a crystal, so its level may be deeper.", "The remaining notes are on the crystal's structure and ground state.", "An estimate puts this formula's other structure higher. It rests on a stored DFT result in our DFT code's r²SCAN+D3, shifted by a fit to the scale of our DFT code's r²SCAN. Only the shift depends on a structure that a learned potential relaxed."], "on_the_method": {"known_error": "Only two deep acceptors' levels were checked, which were 0.06 and 0.13 eV deeper than measured."}}, "run_times": {"this_property": ["Our DFT code, r²SCAN single point (20 atoms, 24 k-points): 17 s on 4 vCPUs (AMD EPYC).", "Our DFT code, HSE06 single point (20 atoms, 63 k-points): 2.5 min on 32 vCPUs (AMD EPYC).", "Our DFT code, r²SCAN single point with band energies (20 atoms, 63 k-points, bands at 4 k-points): 33 s on 4 vCPUs (AMD EPYC).", "Our DFT code, r²SCAN DFPT Γ-point phonons, permittivity and Born charges with their ground state (20 atoms, 60 k-points, 220-point k-mesh for the density and further k-points of its own for the field's response): 11 min on 16 vCPUs (AMD EPYC).", "pydefect, finite-size charge corrections, 21 runs: 2 to 4 s each on 4 vCPUs, summing to 51 s.", "Its runs, timed or not, include those on the perfect crystal, and the semilocal search for the defect's structures."]}}